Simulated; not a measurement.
{"formula": "Ba4SrO5", "space_group": "I4/m", "property": "point defect", "of": {"defect": "Cl on O's site", "site": ["O", "2b", 0, 0, 0.5]}, "method": {"name": "r²SCAN supercell at one k-point, searched from several starting structures in PBEsol, relaxed in VASP, given its energies by single points in our DFT code, corrected for its size, and set against HSE06's band edges", "program": "VASP 6.6.1 for the supercells' structures, with our DFT code for their energies, our DFT code for the band edges and the permittivity, and pydefect 0.10.1 for the correction", "known_error": "Twenty donors' levels were 0.15 eV from measured ones on average, but the seven deeper than 0.1 eV were 0.4 off and the worst 1.4; formation energies were 0.5 eV off for Schottky and Frenkel pairs, nearly all in halides, and a like calculation of neutral oxygen vacancies was 0.8 eV off. All those tests but the oxygen vacancies' had VASP's energies for the supercells, and not our DFT code's. The cells weren't relaxed again in our DFT code, which would usually change the energies only slightly."}, "notes": ["Charges from +1 to −1 were calculated, in a supercell of 50 atoms whose images lie 10.2 Å apart. There, at one mean-value k-point, away from Γ, VASP relaxed nine defect structures with PBEsol, and then, with r²SCAN, the best at each charge that the defect held. A relaxation stops, often at its first step in the second functional, once it is predicted to gain under 4 meV more in the first or 8 meV in the second, and that gain is counted. One that runs out of steps may have up to 50 meV left. The size correction (after Kumagai and Oba) uses a static permittivity of 44 to 67 by axis. Of two sites it is on the one that is lowest at a charge of +1, by 0.08 eV in PBEsol. Its other charges were started only there, and on another site its levels may differ.", "The remaining notes are on the crystal's structure and ground state.", "The gap in r²SCAN is typically 20 to 30% too narrow, by our tests."], "caution": "Some of these results are doubtful; see the notes after them.", "structure": {"cell": {"a": 8.648, "c": 5.472}, "sites": [["Ba", "8h", 0.2024, 0.3985, 0], ["Sr", "2a", 0, 0, 0], ["O", "2b", 0, 0, 0.5], ["O", "8h", 0.0953, 0.7137, 0]], "relaxed_in": "r²SCAN", "starting_structure": "a calculated one from the Alexandria database"}, "values": {"host_band_gap_eV": 3.49, "stable_charges": [1, 0], "further_charges_may_be_stable": true, "transition_levels": [{"charges": "+1/0", "above_valence_band_eV": 3.49, "below_conduction_band_eV": 0.0, "kind": "shallow donor"}], "formation_energy_with_fermi_level_at_valence_band_top_eV": {"+1": -2.36, "0": 1.13}, "formation_energy_with_fermi_level_in_mid_gap_eV": -0.61, "growth_for_these_energies": {"favours_the_defect": "most", "chemical_potentials_from_elements_at_0_K_eV": {"Cl": -4.55, "O": -5.46}, "in_equilibrium_with": ["the phases into which the crystal would decompose, in its place", "solid SrO from the Materials Project", "solid Ba₂O from our own calculations", "solid Ba₂OCl₂ (structure by analogy)"]}}, "ground_state": {"method": "r²SCAN", "program": "our DFT code", "energy_above_hull_meV_per_atom": 15, "magnetic_order": "none"}, "notes_on_the_results": {"notes": ["Aligned by the mean electrostatic potential, HSE06's valence-band top lies 0.73 eV below r²SCAN's, and its conduction-band bottom 0.29 eV above r²SCAN's, whose gap is 2.47 eV with the supercell's settings. Unless it is said below, a deep level stays put while those edges move, so its depth changes by that edge's shift.", "The formation energies and levels are from single points in our DFT code with r²SCAN, at the same k-point, on the structures that VASP relaxed: the perfect cell's and the defect's at a charge of +1. The elements' energies are our DFT code's too, as the chemical potentials are. The structures, the spins, the orbitals that decide which states count and the band masses are VASP's. So are r²SCAN's own gap and band edges above.", "The level (+1/0) is shallow: no deeper state of its electron was found by a search that began in PBEsol, and a hydrogen-like model with a calculated band mass of 0.49 free-electron masses binds it by under 0.01 eV.", "At a charge of +1, it has 2 Sr at 2.94 Å and 4 Ba at 2.98 Å, where O had 4 Ba at 2.72 Å and 2 Sr at 2.74 Å.", "These energies put the crystal 15 meV per atom above its competing phases of other formulas, which is within the functional's error, so it is taken as level with them, which narrows the chemical potentials' range or fixes them.", "At a charge of −1 the extra electrons spread widely from each of the search's usual starting structures that settled in PBEsol, whose conduction band lies too low. So four distorted starting structures were relaxed again at a k-point where that band lies 0.63 eV higher. None gave a settled structure with those electrons localised in the gap. A DX centre isn't ruled out.", "Cl₂ and O₂ are taken as no richer than at 1000 K and 1 bar, and all else is at 0 K. With the Fermi level less than 2.36 eV above the valence-band top its energy is below zero, so it would form until it had pushed the Fermi level back.", "Only the nearest neighbours are listed, so longer bonds may be left out. HSE06 often makes so wide a gap too narrow, by a few tenths of an eV or, in the widest, by over 2 eV, so levels may lie further from one edge or both than is given, and one just inside the true gap may be missed. The edges' error also passes into the formation energies of charged states, and of those with a shallow or localised carrier."]}, "run_times": {"this_property": ["Our DFT code, r²SCAN single point, 3 runs: from 5 s (10 atoms, 45 k-points) to 26 s (50 atoms, 1 k-point, charged cell) on 4 vCPUs, summing to 49 s.", "Our DFT code, HSE06 single point with band energies (10 atoms, 45 k-points, bands at 2 k-points): 31 s on 16 vCPUs (AMD EPYC).", "Our DFT code, r²SCAN single point with band energies (10 atoms, 6×6×6 k-mesh, bands at 4 k-points): 8 s on 4 vCPUs (AMD EPYC).", "Our DFT code, r²SCAN DFPT Γ-point phonons, permittivity and Born charges with their ground state (10 atoms, 96 k-points, further k-points of its own for the field's response): 28 s on 16 vCPUs (AMD EPYC).", "pydefect, finite-size charge corrections, 8 runs: 2 to 3 s each on 4 vCPUs (AMD EPYC), summing to 23 s.", "Its runs, timed or not, include those on the perfect crystal, and any on an element, but not those behind its hull of competing phases."]}}